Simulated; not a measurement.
{"formula": "Bi3(TeO6)(BO3)", "space_group": "P6_3", "property": "relaxed structure and ground state", "method": {"name": "PBE", "program": "VASP 6.6.1", "in_general": "The crystal is relaxed with density functional theory in VASP, a plane-wave PAW code, using PBE, a GGA functional, with spin. DFT starts from a learned potential's guess (PET-MAD or PET-OMat) where that lies near the starting structure, and from the starting structure too where the guess goes far. A few collinear magnetic orders are tried wherever a moment survives, and the relaxation keeps the starting symmetry unless such an order lowers it. All this is at 0 K, for perfectly ordered crystals, without zero-point energy, spin–orbit coupling, a Hubbard U or long-range dispersion forces. VASP gives the energies, forces and stresses, and our own optimiser moves the atoms and the cell, with the stress corrected for the finite cutoff.", "caveats": ["Spin–orbit coupling, which is left out, may narrow this gap. In our tests on 266 insulators with bismuth, pooled over methods from PBE and r²SCAN to hybrids and G₀W₀, it took 0.45 eV off the gap in the median, and up to 1.7."]}, "values": {"volume_Å3_per_atom": 14.63, "density_g_per_cm3": 7.37, "formation_energy_eV_per_atom": -1.434, "band_gap_eV": 2.69, "least_direct_gap_eV": 2.83, "magnetic_order": "none"}, "structure": {"cell": {"a": 8.971, "c": 5.877}, "sites": [["Bi", "6c", 0.0449, 0.3448, 0], ["B", "2a", 0, 0, 0.19], ["Te", "2b", "1/3", "2/3", 0.5257], ["O", "6c", 0.0809, 0.178, 0.6856], ["O", "6c", 0.1268, 0.5852, 0.7171], ["O", "6c", 0.2153, 0.7539, 0.3347]], "relaxed_in": "PBE", "starting_structure": "a measured one from the Crystallography Open Database", "before_relaxation": {"space_group": "P6_3", "cell": {"a": 8.751, "c": 5.898}, "sites": [["Bi", "6c", 0.0479, 0.3462, 0], ["B", "2a", 0, 0, 0.1819], ["Te", "2b", "1/3", "2/3", 0.5256], ["O", "6c", 0.0804, 0.1813, 0.6736], ["O", "6c", 0.126, 0.5853, 0.7111], ["O", "6c", 0.2135, 0.7536, 0.339]]}}, "measured": ["Measured at an unlisted temperature: a = 8.751 Å and c = 5.898 Å (Xia et al., Journal of the American Chemical Society, 2016; COD 4125285). The relaxed volume is 4.7% larger. In the measured cell, the relaxed fractional coordinates put every atom within 0.06 Å of its measured place."], "notes_on_the_results": {"notes": ["Relaxed Bi₃(TeO₆)(BO₃): space group P6_3, 28 atoms in the primitive cell, 14.63 Å³ per atom, 7.37 g/cm³", "Neighbours: Bi has 6 O at 2.26 to 2.52 Å. B has 3 O at 1.39 Å. Te has 6 O (3 at 1.96 and 3 at 1.97 Å) [TeO₆ octahedron, angles 83 to 97°]. O1 has 1 B at 1.39 Å and 2 Bi at 2.32 and 2.50 Å. O2 has 1 Te at 1.97 Å and 2 Bi at 2.32 and 2.52 Å. O3 has 1 Te at 1.96 Å and 2 Bi at 2.26 and 2.52 Å.", "Formation energy: −1.434 eV per atom, from rhombohedral Bi (space group R-3m), α-rhombohedral B (space group R-3m), trigonal Te (space group P3_121) and O₂ molecules.", "Magnetism: no moments survive from a start with parallel spins.", "Band gap (PBE): 2.69 eV, indirect, from a point near k = (0, 0, 0.16) to a point near k = (0, 0, 0.38). At their nearest, the two edges' k-points lie 0.23 Å⁻¹ apart. The least direct gap is 2.83 eV, at a point near k = (0, 0, 0.29). Spin–orbit coupling, which is left out, may narrow this gap. In our tests on 266 insulators with bismuth, pooled over methods from PBE and r²SCAN to hybrids and G₀W₀, it took 0.45 eV off the gap in the median, and up to 1.7. Here k is in the reciprocal axes of the conventional cell."]}, "run_times": {"this_calculation": ["VASP, PBE single point, 2 runs (28 atoms): 86 s (3×3×3 k-mesh, spin-polarised, light settings) and 1.9 min (80 k-points) on 32 vCPUs (AMD EPYC).", "The learned potential PET-OMat, finite-difference Hessian to precondition DFT's relaxation (28 atoms): 17 s on 4 vCPUs (AMD EPYC).", "VASP, PBE relaxation (28 atoms, 3×3×3 k-mesh, 4 steps): 2.9 min on 32 vCPUs (AMD EPYC).", "VASP, PBE single point with band energies (28 atoms, 36 k-points, bands at 77 k-points): 4.6 min on 32 vCPUs (AMD EPYC).", "Together these used 5.8 vCPU-hours."]}}